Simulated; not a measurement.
{"defect": "C in place of N", "passivant": "H", "place": "6.1 Å into the GaN from interface 2, the N face, (000-1), of GaN under Al₂O₃", "stack": "Al₂O₃ on GaN(0001)", "series": ["H beside C on the N site of GaN in a stack of Al₂O₃ on GaN(0001), by its depth at interface 1, the Ga face, (0001), of GaN under Al₂O₃"], "model": "The clean cell has 285 atoms and is 11.5 × 11.5 Å in the plane. It repeats 13 Å of GaN and 11 Å of amorphous Al₂O₃, with no vacuum. The cell is a periodic stack of 13 Å of GaN(0001), at its own r²SCAN lattice in the plane, and 11 Å of amorphous Al₂O₃, of about 3.2 g/cm³. The channel's two faces have 14 Ga–O, 12 N–Al, 3 N–H and 1 Ga–H bonds. The film has just enough oxygen to close every shell. The learned potentials NEP89 and PET-MAD melted the film and cooled it over about 110 ps, with restraints that kept the faces' chosen bonds, the layers and a small dipole, and hindered its crystallising. It was chosen from several such quenches for a clean gap and a weak field in the channel, in r²SCAN. r²SCAN made and undid 24 defects in it, to let it settle, and relaxed its atoms and its period. A real interface has many local structures, and this is only one model. The disorder of so small a cell leaves a built-in field of about 0.9 V/nm in the film, in HSE06, which shifts its levels with depth. The Al₂O₃ has partly ordered, following the crystal, with its O in five planes, so it is no true glass, though its band edges are taken as the glass's.", "method": "Plane-wave PAW DFT in our DFT code, with waves that fade out about a cutoff of 510 eV and end at 561, the one k-point (¼, ¼, ¼) and 0.01 eV of Gaussian smearing. The meta-GGA r²SCAN and the screened hybrid HSE06 each relaxed all the atoms, at a fixed lattice. The learned potential PET-MAD, which knows no charge, relaxed 52 starts of the bare defect and 88 with the passivant, and proposed their forms. Rough neutral single points, and then the relaxed states' orbitals, suggested which charges could be stable with the Fermi level between about -0.3 and 3.5 eV on HSE06's scale below. No charge past ±4 was tried, nor past ±2 in a cell that differs from the clean one only by an O atom or an added H. r²SCAN relaxed the likeliest forms, and any that were built by rule, with the charge +4, +3, +2, +1, 0 or −1 when bare and +4, +3, +2, +1 or 0 with the passivant. In each charge that the bare defect or the passivated one held, it also relaxed any new form among the lowest two that another learned potential found from those forms and 32 or more distortions. For the bare and the passivated defect that search had two rounds, whose starts and forms are counted together, repeats included. The second had more and other distortions, and handed up to twice as many forms to r²SCAN. HSE06 relaxed the lowest of them, and further starts. Each charge's lowest state was then solved again with a free spin and a search for lower electronic states. A charge counts only if it stays at the defect, and its periodic images are removed by this study's own solution of Komsa and Pasquarello's model for layered dielectrics. The single points are only of the charges that HSE06 holds. So small a cell can't show a shallow level. A layer's band edges are calculated apart, in the same functional on a k-mesh, and lined up by the potential at its inner atoms. They are the bulk material's, and lack a thin layer's confinement, though a monolayer's are those of the lone sheet. A crystal's have r²SCAN's shift from spin–orbit coupling, which nothing else has, and a glass's lie in the tails of its bands. No energy has vibrations or temperature.", "known_errors": "Against 10 measured activation energies of H₂'s reaction with dangling bonds and of the H's loss, with zero-point terms, HSE06 was 0.35 eV off on average (16% of their size). That missed our marks, but beat predicting no change between like cases. The others' mean misses were: HISS 0.36 eV (17%), r²SCAN 0.39 eV (18%). At the Si and Ge of a channel, its barriers counted from H₂ in the gas were on average 0.33 eV too low (21%), and its energies to free an H atom 0.48 eV too high (18%). Some of the measured barriers count from H₂ dissolved in the oxide, which could move that first error by 0.1 eV (6%) either way. Those are all in Si, SiGe, SiC or SiO₂, and no other material's, passivant's or step's energy was checked. r²SCAN's anharmonic X–H stretches were on average 2.6% from 12 measured ones, some of them on free surfaces. That failed our check, as it did no better between like cases than predicting no change. Against 10 measured levels of dangling bonds at Si and SiC under SiO₂, HSE06 was 0.58 eV off on average (28% of the gap). That failed our check, as it did no better between like cases than predicting no change. On Si its +1/0 levels were on average 0.31 eV too low (28%), and its 0/−1 levels 0.13 eV too high (12%). On SiC those of a C adatom over a second-layer C, which may not be the measured centre, were 2.01 eV too high (62%). On the hollow site, which was tried afterwards, its +1/0 level was 0.43 eV too low (13%), and its 0/−1 level 0.92 eV too high (28%). Against 46 measured levels of main-group defects in bulk crystals, placed in the middle of such stacks' channels, HSE06 gave a value for 43, and was 0.13 eV off on average (7% of the gap). That missed our marks, but beat predicting no change between like cases. Against 24 measured levels of transition metals placed likewise, HSE06 was 0.18 eV off on average (13% of the gap). That passed our check. Against 9 measured levels in insulators, which are less surely assigned, HSE06 gave a value for 7, and was 0.54 eV off on average (8% of the insulator's calculated gap), mostly too low. That missed our marks, but beat predicting no change between like cases. Against 36 measured valence offsets at insulators, HSE06 was 0.73 eV off on average (36% of their size), mostly too low. That missed our marks, but beat predicting no change between like cases. HSE06's isotropic hyperfine couplings were a median of 22% from 9 measured ones. That missed our marks, but beat predicting no change between like cases. This stack's HSE06 barrier for holes from GaN into amorphous Al₂O₃, at its (0001) face, is 0.65 eV (60%) under the median of 5 laboratories' measurements, which span 1.4 eV. This stack's HSE06 barrier for holes from GaN into amorphous Al₂O₃, at its (000-1) face, is 0.56 eV (28%) under one laboratory's measurement. This stack's HSE06 barrier for electrons from GaN into amorphous Al₂O₃, at its (0001) face, is 0.40 eV (18%) under one laboratory's measurement. A 4×4 k-mesh moved r²SCAN's formation energies of seven defects by up to 0.03 eV (about 1%) in a stack on Si that is 12 Å wide, and a Si vacancy's by 0.18 eV (about 5%) in one of 11 Å. The search for forms had one round unless the method says two, and it can miss a lower one, above all in a glass. After one round, a harder search put some charge over 0.1 eV lower in r²SCAN in 18 of 70 random defects, by 0.55 eV on average (19% of those formation energies) and up to 1.3. After two, a third round did so in 8 of 50 others, by 0.47 eV on average (23% of those formation energies) and up to 1.0. A state with fewer than two unpaired electrons had our DFT code's light search for lower electronic states, and its standard one lowered none of 180 such states. In 139 defects, VASP's r²SCAN levels on the same structures differed by 0.02 eV on average (0.8% of the first layer's HSE06 gap). In 73 cases drawn at random, a wider search from another seed found a passivated form over 0.1 eV lower in r²SCAN for 21, by up to 3.44 eV (74% of its binding energy). In 69 cases, VASP's r²SCAN binding energy on the same structures differed by 0.03 eV on average (0.5%).", "notes": ["In HSE06's charge +1 the passivant isn't bonded to C286, as it is in the rest. A level between the two sorts moves the passivant, which may have a barrier.", "The lone interstitial: In HSE06's charge +1 it brings the new bonds N14–Ga59 and N74–H286. In HSE06's charge −1 it brings the new bonds Ga46–H286, Ga48–H286 and Ga58–H286.", "With the passivant: At a level outside the gap of GaN, one of the two charges would in time give its carrier to those bands. It stays at the defect here, since this thin cell's gap is wider or its own atoms hold it."], "conventions": "Edges, levels and orbitals count from each functional's own valence edge of GaN, where that layer comes nearest to the bare defect, though a lone interstitial inside that layer counts from the edge at its own place. A built-in field makes that edge vary with depth, which moves any energy that changes the charge. A binding energy is what it takes to remove the passivant, and a reaction energy is negative where passivation gives energy off. An energy at an edge or at mid-gap has the Fermi level there in GaN, and each defect in its lowest held charge. Atoms keep their numbers in the clean stack, added ones follow those, and z runs across the layers. Each near atom is at its periodic image nearest the defect, so a bond may cross the cell's edge. An IAO charge is an atom's charge in our DFT code's intrinsic atomic orbitals.", "band_edges_eV": {"HSE06": {"GaN": {"valence": 0.0, "conduction": 3.21}, "amorphous Al₂O₃": {"valence": -1.5, "conduction": 3.94}}, "HISS": {"GaN": {"valence": 0.0, "conduction": 4.06}, "amorphous Al₂O₃": {"valence": -1.75, "conduction": 4.76}}, "TASK": {"GaN": {"valence": 0.0, "conduction": 3.11}, "amorphous Al₂O₃": {"valence": -1.33, "conduction": 4.78}}, "r²SCAN": {"GaN": {"valence": 0.0, "conduction": 2.36}, "amorphous Al₂O₃": {"valence": -1.21, "conduction": 3.16}}, "G₀W₀ from HSE06, in the bulk crystal, on HSE06's scale, with no like correction to the defect's levels": {"known_error": "G₀W₀'s edges aren't shown to be better than the hybrids'. It has no vertex terms or vibrations, its gap of Si is 1.41 eV, or 26% over the 1.12 measured at room temperature, and a start from r²SCAN made seven crystals' gaps 6 to 15% narrower.", "GaN": {"valence": -0.8, "conduction": 3.11}}}, "binding_energy_eV": {"against a free H atom": {"with both in charge +1": {"HSE06": 2.9, "HISS": 3.05, "r²SCAN": 2.69}, "with both in charge 0": {"HSE06": 3.37, "HISS": 3.45, "r²SCAN": 3.2}, "at the valence edge": {"HSE06": 3.24, "HISS": 3.06, "r²SCAN": 3.2}, "at mid-gap": {"HSE06": 2.56, "HISS": 2.53, "r²SCAN": 2.44}, "at the conduction edge": {"HSE06": 0.95, "HISS": 0.5, "r²SCAN": 1.26}}, "against interstitial H, as found at one place 5.1 Å into the GaN": {"at the valence edge, where HSE06 gives that the charge +1": {"HSE06": 0.18, "r²SCAN": 0.68}, "at mid-gap, where HSE06 gives that the charge +1": {"HSE06": 1.1, "r²SCAN": 1.1}, "at the conduction edge, where HSE06 gives that the charge −1": {"HSE06": 0.42, "r²SCAN": 0.88}}}, "reaction_energy_at_mid-gap_eV": {"exchanging atoms with H₂ molecules": {"HSE06": -0.29, "HISS": -0.27, "r²SCAN": -0.11}}, "effect on the gap of GaN": {"bare, it has a deep level in the gap; with the passivant, it is neutral across the gap": ["HSE06", "HISS", "TASK", "r²SCAN"]}, "lowest_held_charges_as_the_Fermi_level_rises_through_that_gap": {"bare": {"HSE06": ["+1", "0", "−1"], "HISS": ["+1", "0", "−1"], "TASK": ["0", "−1"], "r²SCAN": ["0", "−1"]}, "passivated": {"HSE06": ["0"], "HISS": ["0"], "TASK": ["0"], "r²SCAN": ["0"]}}, "charge_transition_levels_eV": {"bare": {"+1/0": {"HSE06": 0.13, "HISS": 0.39, "TASK": -0.13, "r²SCAN": -0.17}, "0/−1": {"HSE06": 0.8, "HISS": 1.11, "TASK": 0.44, "r²SCAN": 0.43}}, "passivated": {"+1/0": {"HSE06": -0.34, "HISS": -0.01, "TASK": -0.78, "r²SCAN": -0.68}}}, "agreement_of_the_functionals": {"spread_of_the_binding_energy_at_mid-gap": "0.12 eV, or 5% of HSE06's binding energy", "all_give_the_reaction_with_the_elements_one_sign": true}, "bare_at_mid-gap_in_HSE06": [{"charge": "−1", "net_spin_moment_mu_B": 0, "atoms": [{"atom": "C286", "bonds_angstrom": {"Ga82": 1.923, "Ga78": 1.924, "Ga79": 1.926, "Ga49": 1.931}, "bond_angles_degrees": [107.9, 109.3, 109.4, 109.7, 110.0, 110.5], "iao_charge": -0.97}], "new_bonds_angstrom": {"Ga49–C286": 1.93, "Ga78–C286": 1.92, "Ga79–C286": 1.93, "Ga82–C286": 1.92}, "largest_move_of_a_host_atom_angstrom": {"within 5 Å": 0.04, "beyond": 0.03}, "localised_orbitals": [{"eV": 0.37, "spin": "both", "filling": 1.0, "share_on_the_near_atoms": 0.73, "largest_shares": {"C286": 0.32, "Ga49": 0.08, "N93": 0.07, "N37": 0.06}}, {"eV": 0.44, "spin": "both", "filling": 1.0, "share_on_the_near_atoms": 0.8, "largest_shares": {"C286": 0.32, "Ga82": 0.07, "N33": 0.05, "N73": 0.05}}, {"eV": 0.56, "spin": "both", "filling": 1.0, "share_on_the_near_atoms": 0.73, "largest_shares": {"C286": 0.27, "N68": 0.06, "Ga79": 0.06, "N74": 0.06}}], "included_correction_for_periodic_images_eV": 0.11}], "passivated_in_HSE06": [{"charge": "+1", "net_spin_moment_mu_B": 1, "atoms": [{"atom": "C286", "bonds_angstrom": {"Ga78": 1.911, "Ga79": 1.997, "Ga49": 2.035, "Ga82": 2.044}, "bond_angles_degrees": [97.6, 102.5, 108.1, 111.8, 118.3, 118.5], "iao_charge": -0.76}, {"atom": "H287", "bonds_angstrom": {"N63": 1.017, "Ga78": 1.899}, "bond_angles_degrees": [134.5], "iao_charge": 0.26}, {"atom": "N63", "bonds_angstrom": {"H287": 1.017, "Ga81": 1.953, "Ga77": 1.97, "Ga48": 1.981}, "bond_angles_degrees": [89.4, 96.1, 113.4, 113.6, 114.5, 127.4], "iao_charge": -0.81, "iao_charge_in_the_clean_stack": -0.85}, {"atom": "Ga78", "bonds_angstrom": {"N73": 1.868, "N93": 1.875, "H287": 1.899, "C286": 1.911}, "bond_angles_degrees": [75.8, 99.6, 110.5, 115.4, 118.3, 122.9], "iao_charge": 0.8, "iao_charge_in_the_clean_stack": 0.85}], "new_bonds_angstrom": {"Ga49–C286": 2.03, "N63–H287": 1.02, "Ga78–C286": 1.91, "Ga78–H287": 1.9, "Ga79–C286": 2.0, "Ga82–C286": 2.04}, "broken_bonds_angstrom": {"N63–Ga78": 2.71}, "largest_move_of_a_host_atom_angstrom": {"within 5 Å": 0.53, "beyond": 0.07}, "hirshfeld_spins": {"C286": 0.43, "N97": 0.09, "Ga82": 0.08}, "hyperfine_couplings_MHz": [{"atom": "C286", "isotope": "C-13", "isotropic": 34.6, "principal_values": [-15.7, -15.0, 134.6]}, {"atom": "Ga82", "isotope": "Ga-69", "isotropic": -68.5, "principal_values": [-107.9, -107.7, 10.2]}, {"atom": "Ga49", "isotope": "Ga-69", "isotropic": -53.7, "principal_values": [-80.0, -78.7, -2.4]}, {"atom": "N97", "isotope": "N-14", "isotropic": 8.7, "principal_values": [3.2, 3.3, 19.6]}], "localised_orbitals": [{"eV": 0.67, "spin": "down", "filling": 0.0, "share_on_the_near_atoms": 0.85, "largest_shares": {"C286": 0.41, "N97": 0.08, "Ga82": 0.08}}], "included_correction_for_periodic_images_eV": 0.1}, {"charge": "0", "net_spin_moment_mu_B": 0, "atoms": [{"atom": "C286", "bonds_angstrom": {"H287": 1.096, "Ga78": 2.002, "Ga82": 2.01, "Ga79": 2.013, "Ga49": 2.035}, "iao_charge": -0.97}, {"atom": "H287", "bonds_angstrom": {"C286": 1.096}, "iao_charge": 0.25}], "new_bonds_angstrom": {"Ga49–C286": 2.04, "Ga78–C286": 2.0, "Ga79–C286": 2.01, "Ga82–C286": 2.01, "C286–H287": 1.1}, "largest_move_of_a_host_atom_angstrom": {"within 5 Å": 0.12, "beyond": 0.03}, "included_correction_for_periodic_images_eV": 0.0, "near_atoms_angstrom": {"C286": [0.49, 0.13, 0.21], "H287": [-0.49, -0.13, -0.21], "Ga49": [0.67, 0.18, -1.82], "Ga79": [-0.75, 1.53, 0.95], "Ga78": [0.17, -1.71, 0.95], "Ga82": [2.33, 0.68, 0.81], "N74": [-2.5, 0.94, 0.24], "N73": [-1.61, -2.15, 0.24], "N34": [-0.71, 1.46, -2.37], "N33": [0.17, -1.62, -2.39], "Ga59": [-2.48, 0.93, -1.72], "Ga58": [-1.59, -2.13, -1.72], "Ga89": [-2.94, -0.85, 0.86], "N65": [-0.31, 3.27, 0.24], "N63": [1.48, -2.95, 0.21], "N94": [-0.75, 1.45, 2.88], "N93": [0.13, -1.65, 2.9], "Ga109": [0.58, 0.17, 3.46], "N97": [2.33, 0.68, 2.77]}}], "hydrogen's_vibrations_in_r²SCAN": {"charge": "0", "stretches_with_only_that_bond's_atoms_moving_per_cm": [{"bond": "C286–H287", "length_angstrom": 1.095, "with_H": {"harmonic": 3013, "anharmonic_fundamental": 2880}, "with_D": {"harmonic": 2212, "anharmonic_fundamental": 2140}}], "harmonic_modes_of_its_H_with_all_other_atoms_held_per_cm": [705, 818, 2900], "their_zero_point_energy_eV": {"H": 0.274, "D": 0.194}}, "higher_forms_with_the_passivant": {"charge +1": {"r²SCAN": [{"eV_higher": 0.04, "net_spin_moment_mu_B": 1, "new_bonds_angstrom": {"Ga49–C286": 1.97, "N68–H287": 1.02, "Ga78–C286": 1.98, "Ga79–C286": 2.02, "Ga82–C286": 1.91, "Ga82–H287": 1.88}, "broken_bonds_angstrom": {"N68–Ga82": 2.76}}, {"eV_higher": 0.07, "net_spin_moment_mu_B": 1, "new_bonds_angstrom": {"Ga49–C286": 1.97, "N73–H287": 1.02, "Ga78–C286": 1.91, "Ga78–H287": 1.86, "Ga79–C286": 2.01, "Ga82–C286": 1.98}, "broken_bonds_angstrom": {"N73–Ga78": 2.67}}, {"eV_higher": 0.11, "net_spin_moment_mu_B": 1, "new_bonds_angstrom": {"N34–H287": 1.02, "Ga49–C286": 1.91, "Ga49–H287": 1.86, "Ga78–C286": 1.96, "Ga79–C286": 1.98, "Ga82–C286": 1.98}, "broken_bonds_angstrom": {"N34–Ga49": 2.73}}]}, "charge 0": {"r²SCAN": [{"eV_higher": 0.03, "net_spin_moment_mu_B": 0, "new_bonds_angstrom": {"Ga49–C286": 2.01, "Ga78–C286": 2.02, "Ga79–C286": 2.01, "Ga82–C286": 2.01, "C286–H287": 1.1}}, {"eV_higher": 0.07, "net_spin_moment_mu_B": 0, "new_bonds_angstrom": {"Ga49–C286": 2.0, "Ga78–C286": 2.01, "Ga79–C286": 2.03, "Ga82–C286": 2.01, "C286–H287": 1.1}}, {"eV_higher": 0.58, "net_spin_moment_mu_B": 0, "new_bonds_angstrom": {"Ga49–C286": 1.94, "N63–H287": 1.02, "Ga78–C286": 1.88, "Ga78–H287": 1.87, "Ga79–C286": 1.97, "Ga82–C286": 1.93}, "broken_bonds_angstrom": {"N63–Ga78": 2.75}}, {"eV_higher": 0.62, "net_spin_moment_mu_B": 0, "new_bonds_angstrom": {"Ga49–C286": 1.94, "N74–H287": 1.02, "Ga78–C286": 1.94, "Ga79–C286": 1.89, "Ga79–H287": 1.86, "Ga82–C286": 1.97}, "broken_bonds_angstrom": {"N74–Ga79": 2.7}}, {"eV_higher": 0.65, "net_spin_moment_mu_B": 0, "new_bonds_angstrom": {"Ga49–C286": 1.95, "N73–H287": 1.02, "Ga78–C286": 1.89, "Ga78–H287": 1.86, "Ga79–C286": 1.94, "Ga82–C286": 1.96}, "broken_bonds_angstrom": {"N73–Ga78": 2.69}}, {"eV_higher": 0.69, "net_spin_moment_mu_B": 0, "new_bonds_angstrom": {"N34–H287": 1.02, "Ga49–C286": 1.89, "Ga49–H287": 1.86, "Ga78–C286": 1.95, "Ga79–C286": 1.95, "Ga82–C286": 1.95}, "broken_bonds_angstrom": {"N34–Ga49": 2.77}}, {"eV_higher": 1.0, "net_spin_moment_mu_B": 0, "new_bonds_angstrom": {"Ga49–C286": 1.96, "Ga78–C286": 1.93, "Ga79–C286": 1.93, "Ga82–C286": 1.9, "N97–H287": 1.02, "Ga113–H287": 1.94}}]}}, "charges_tried_and_not_held_with_the_passivant": {"r²SCAN": {"+4": "a hole lay in the stack's own filled states, wholly or in part", "+3": "a hole lay in the stack's own filled states, wholly or in part", "+2": "a hole lay in the stack's own filled states, wholly or in part"}}, "run_times": ["r²SCAN relaxation in our DFT code, 49 runs (285 to 286 atoms): 75 to 786 s each on 16 vCPUs (AMD EPYC, AMD EPYC 9755, AMD EPYC 9R45, Intel Xeon, Intel Xeon 6975P-C).", "search of the defect's forms with the learned potential PET-MAD, 6 runs (285 to 286 atoms): 178 to 578 s each on 16 vCPUs (AMD EPYC, Intel Xeon).", "r²SCAN single point with a search for lower states in our DFT code, 7 runs (285 to 286 atoms): 131 to 457 s each on 16 vCPUs (AMD EPYC, AMD EPYC 9755, Intel Xeon).", "r²SCAN rough single points on the proposed forms in our DFT code, 17 runs (285 to 286 atoms): 30 to 297 s each on 16 vCPUs (AMD EPYC, AMD EPYC 9755, Intel Xeon, Intel Xeon 6975P-C).", "relaxations with a learned potential, and not DFT, 17 runs (285 to 286 atoms): 7 to 17 s each on one shared H100.", "r²SCAN relaxation in our DFT code, 55 runs (285 to 286 atoms): 11 to 63 s each on one H100.", "HSE06 relaxation in our DFT code, 4 runs (285 to 286 atoms): 310 to 690 s each on 16 vCPUs (AMD EPYC, Intel Xeon).", "HSE06 single point with a search for lower states in our DFT code, 4 runs (285 to 286 atoms): 611 to 1,440 s each on 32 vCPUs (AMD EPYC, Intel Xeon).", "HSE06 relaxation in our DFT code, 6 runs (285 to 286 atoms): 15 to 50 s each on one H100.", "HSE06 relaxation in our DFT code, 2 runs (285 atoms): 17 to 52 s each on one H200.", "HSE06 single point with a search for lower states in our DFT code, 2 runs (285 atoms): 54 to 98 s each on one H200.", "HSE06 single point with a search for lower states in our DFT code, 3 runs (285 to 286 atoms): 40 to 56 s each on one H100.", "HISS single point with a search for lower states in our DFT code (285 atoms): 119 s on one H200.", "HISS single point with a search for lower states in our DFT code (285 atoms): 607 s on 32 vCPUs (AMD EPYC).", "HISS single point with a search for lower states in our DFT code, 4 runs (285 to 286 atoms): 57 to 100 s each on one H100.", "TASK single point with a search for lower states in our DFT code, 4 runs (285 atoms): 132 to 358 s each on 16 vCPUs (AMD EPYC).", "r²SCAN single point with a search for lower states in our DFT code, 3 runs (286 atoms): 13 to 20 s each on one H100.", "TASK single point with a search for lower states in our DFT code, 2 runs (286 atoms): 15 to 19 s each on one H100.", "r²SCAN displacements of hydrogen in our DFT code (286 atoms): 801 s on 16 vCPUs (AMD EPYC 9755).", "HSE06 relaxation in our DFT code (286 atoms): 382 s on 32 vCPUs (AMD EPYC)."]}